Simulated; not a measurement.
{"formula": "PdPtGa4", "space_group": "P4/mmm", "property": "optical response and colour of a metal", "method": {"name": "r²SCAN", "program": "dft", "known_error": "In our tests on 21 metals, its reflectance near 633 nm missed the measured one by 4 percentage points in the median, but by 19 to 28 in copper, TiN and AuAl₂, and in an earlier test by 38 in VN."}, "notes": ["The spectrum is that of independent particles, without local fields or spin–orbit coupling. The free electrons' damping isn't calculated, but taken as 0.1 eV. The transitions between bands are smeared by 0.1 eV, and their lifetimes, which would smooth peaks and dips, are left out.", "A reflectance is a flat surface's at normal incidence, and the colour is that of its mirror reflection in daylight. They and ε are means over polarisations. The film is free-standing and has that mean ε, and the sunlight is AM1.5G. The sphere is far smaller than the wavelength, and a value for a range is a mean over photon energy. The dip is the lowest clear local minimum from 390 to 750 nm, and its place is only rough.", "The lowest plasmon is taken as the first energy at which ε₁ rises through zero with an ε₂ under 2, or under 5 if that zero is sharp. The strongest peak of energy loss can lie far higher. Over 8 eV ε₁ often grazes zero, so the plasmon can be many eV wide, and another zero could have counted. Its energy hasn't been tested against measurement."], "values": {"unscreened_plasma_energy_of_free_electrons_eV": 8.35, "least_unscreened_plasma_energy_over_polarisations_eV": 8.28, "polarisation_of_plasmon_and_onset": "none, as they are those of the mean ε", "lowest_plasmon_eV": 14.73, "interband_onset_eV": null, "reflectance_percent": {"450 nm": 39, "550 nm": 68, "633 nm": 81, "650 nm": 83}, "permittivity_at_633_nm": {"ε1": -14, "ε2": 6.5}, "dip_in_reflectance": {"wavelength_nm": 440, "reflectance_percent": 38}, "interband_ε2": {"0.5 eV": 38, "0.75 eV": 18, "1 eV": 20, "1.25 eV": 14, "1.5 eV": 8.5, "2 eV": 5.5, "3 eV": 10, "5 eV": 4.0}, "plasmonic_quality_−ε1/ε2_at_633_nm": 2.1, "colour_CIELAB": {"L*": 86, "a*": 2, "b*": 26, "C*": 26}, "sunlight_absorbed_by_an_opaque_piece_percent": 22, "daylight_through_a_10_nm_film_percent": 47, "width_of_hyperbolic_range_eV": 0.0, "absorption_of_a_small_sphere_in_water_um2_per_um3": {"400 to 700 nm": 26, "700 to 1350 nm": 1.7}, "mean_interband_ε2_from_800_to_2500_nm": 18}, "structure": {"cell": {"a": 4.196, "c": 5.91}, "sites": [["Pd", "1a", 0, 0, 0], ["Pt", "1d", 0.5, 0.5, 0.5], ["Ga", "4i", 0, 0.5, 0.2486]], "relaxed_in": "r²SCAN", "starting_structure": "a calculated one from the Alexandria database"}, "ground_state": {"method": "r²SCAN", "program": "dft", "energy_above_hull_meV_per_atom": 13, "magnetic_order": "none"}, "notes_on_the_results": {"notes": ["The free electrons' plasma energy is 8.35 eV (8.4 across c and 8.3 along c). The mean ε₁ first rises through zero at 2.81 eV, but with an ε₂ of 7.9 that is too damped to count as a plasmon. The lowest zero that is sharp, or has little loss, is the plasmon at 14.73 eV. By axis, the lowest plasmons are: none under 8 eV (a zero at 2.80 eV is too damped) across c and 6.44 eV (a zero at 2.82 eV is too damped) along c.", "Up to 8 eV, the mean ε₂ of the transitions between bands has local peaks of 14 at 3.4 eV and 5.7 at 5.7 eV. It is already over 1 at 0.3 eV, the lowest energy that is looked at, so no onset is given. A clear window, in which it stays under 1 just above the plasmon, is looked for only where the plasmon lies under 5 eV.", "Between 0.5 and 5 eV, a small sphere of it in water absorbs with its most prominent peak at 4.76 eV, where its cross-section for each volume is 116 μm² per μm³ and ε is −2.9 + 4.2i. The sphere's plasmon needs ε₁ near −3.5 and a small ε₂.", "From 6.45 eV to 6.68 eV, ε₁ is negative for one polarisation and positive for another. But to count as hyperbolic it has to be larger in size than ε₂ in both, and no such range is 0.05 eV wide. Within that stretch it comes nearest at 6.49 eV, where ε is −0.29 + 4.3i across c and 0.29 + 3.9i along c."]}, "run_times": {"this_property": ["r²SCAN single point with independent-particle optics (6 atoms, 576 k-points, 88 bands, k·p interpolation between the k-points): 57 s on 4 vCPUs (AMD EPYC)."]}}